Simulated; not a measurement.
{"series": "AlN with 8 X on cation sites and 8 Hf on cation sites, in a cell of 48 formula units, as a film at -3% strain", "what_changes": "the element X", "about": "These values are gathered from the members' own records, and the series may have further members that aren't given here. A pair of members is compared in the methods that have both. The methods disagree on it if two put it in opposite orders, each by more than any stated margin, and it's otherwise too close to tell if one is within that margin. Signs are counted likewise. A percentage is null where the mean size is within the margin. Agreement between methods doesn't show that they're right.", "quantities": [{"quantity": "the wurtzite phase's gap, in eV", "methods_and_checks": ["DFT, from structures that the learned potential PET-MAD proposed. Each semilocal functional has its own relaxations, and any other method is a single point on those of r²SCAN+rVV10. A film is a bulk cell, strained from its own composition's stress-free wurtzite phase. The gap counts a defect's level. The nearest checks against measurements follow. The HSE06 gap, against AlScN, AlBN, AlYN and ZnMgO films: 12% off on 13 values (mark 10%); the changes are 39% off; 7 of 8 go the right way. This missed our marks."], "agreement": {"margin": 0.03, "all methods": {"on_each_pair's_order": {"agree": 2, "disagree": 0, "too_close_to_tell": 1}}, "r²SCAN against r²SCAN+rVV10": {"on_each_pair's_order": {"agree": 2, "disagree": 0, "too_close_to_tell": 1}, "mean_difference": 0.0233, "mean_absolute_difference_as_percent_of_the_mean_size": 1.0}, "PBEsol against r²SCAN+rVV10": {"on_each_pair's_order": {"agree": 3, "disagree": 0}, "mean_difference": -0.38, "mean_absolute_difference_as_percent_of_the_mean_size": 16.7}, "LDA against r²SCAN+rVV10": {"on_each_pair's_order": {"agree": 3, "disagree": 0}, "mean_difference": -0.407, "mean_absolute_difference_as_percent_of_the_mean_size": 17.9}, "HSE06 against r²SCAN+rVV10": {"on_each_pair's_order": {"agree": 3, "disagree": 0}, "mean_difference": 0.773, "mean_absolute_difference_as_percent_of_the_mean_size": 34.0}}}, {"quantity": "the barrier to uniform reversal by the layered hexagonal structure, in meV per formula unit"}, {"quantity": "the barrier on the lowest free path found, in meV per formula unit"}, {"quantity": "the polarisation that reverses by the layered hexagonal structure, in μC/cm²", "methods_and_checks": ["DFT, from structures that the learned potential PET-MAD proposed. Each semilocal functional has its own relaxations, and any other method is a single point on those of r²SCAN+rVV10. A film is a bulk cell, strained from its own composition's stress-free wurtzite phase. The nearest checks against measurements follow, for r²SCAN+rVV10. The polarisation, against the remanent one of AlScN, AlBN, AlYN, AlGdN, GaScN and ZnMgO films: 7% off on 15 values (mark 10%); the changes are 37% off; 6 of 6 go the right way. This met our marks."], "agreement": {"margin": 0.3, "all methods": {"on_each_pair's_order": {"agree": 3, "disagree": 0}}, "r²SCAN against r²SCAN+rVV10": {"on_each_pair's_order": {"agree": 3, "disagree": 0}, "mean_difference": -0.367, "mean_absolute_difference_as_percent_of_the_mean_size": 0.3}, "PBEsol against r²SCAN+rVV10": {"on_each_pair's_order": {"agree": 3, "disagree": 0}, "mean_difference": -0.533, "mean_absolute_difference_as_percent_of_the_mean_size": 0.4}, "LDA against r²SCAN+rVV10": {"on_each_pair's_order": {"agree": 3, "disagree": 0}, "mean_difference": 1.5, "mean_absolute_difference_as_percent_of_the_mean_size": 1.1}}}]}